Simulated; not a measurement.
{"formula": "NH6PO4", "space_group": "I-42d", "property": "phonon spectrum", "method": {"name": "harmonic phonons by finite displacements in r²SCAN", "program": "Our DFT code for the forces and phonopy 4.13 for the dynamical matrices, with our own scripts for the force constants, their interpolation and the sums", "known_error": "In our tests of r²SCAN, 11 of 136 crystals with a measured structure had an imaginary mode, and in 7 crystals whose lowest mode was at 20i to 73i cm⁻¹, VASP's lay within 9 cm⁻¹ of it. Those tests had phonopy's usual interpolation, and not this one, which hasn't been tested against measurement. It's least sure for the softest sound waves, which it can make too stiff or too soft, above all in layers, chains or molecules."}, "notes": ["The force constants are from frozen waves at 4 distinct wavevectors, on a superlattice that is at least 12 Å across.", "The LO–TO splitting is from Born charges and ε∞ found by perturbation theory in our DFT code with r²SCAN.", "The optical frequencies at Γ are without the shift of the longitudinal modes.", "The zone's boundary is listed only where a wave doubles the cell.", "A negative frequency is an imaginary one.", "Wavevectors q are in the reciprocal axes of the conventional cell.", "The remaining notes are on the crystal's structure and ground state.", "The gap in r²SCAN is typically 20 to 30% too narrow, by our tests."], "caution": "Some of these results are doubtful; see the notes after them.", "structure": {"cell": {"a": 7.371, "c": 7.633}, "sites": [["N", "4a", 0, 0, 0], ["H", "8d", 0.3551, 0.25, 0.125], ["H", "16e", 0.0185, 0.6136, 0.3264], ["P", "4b", 0, 0, 0.5], ["O", "16e", 0.0881, 0.6493, 0.8632]], "relaxed_in": "r²SCAN", "starting_structure": "a calculated one from the Materials Project"}, "values": {"has_imaginary_modes": true, "most_imaginary_frequency_cm-1": -740, "most_imaginary_at": "Γ", "highest_frequency_cm-1": 3343, "optical_frequencies_at_gamma_cm-1": [-740, -708, -708, 68, 68, 114, 147, 147, 179, 184, 184, 188, 206, 206, 214, 314, 343, 347, 347, 363, 363, 398, 398, 415, 477, 486, 488, 548, 551, 564, 564, 688, 696, 696, 883, 985, 1070, 1101, 1101, 1180, 1184, 1184, 1187, 1277, 1282, 1282, 1287, 1376, 1377, 1392, 1392, 1417, 1456, 1499, 1499, 1535, 1535, 1694, 1750, 1767, 1796, 3248, 3250, 3281, 3286, 3290, 3290, 3295, 3295], "highest_longitudinal_frequency_at_gamma_cm-1": 3343, "frequencies_at_zone_boundary_cm-1": {"q = (1/2, 1/2, 0)": [-723, -723, -28, -28, 74, 74, 95, 95, 128, 128, 160, 160, 175, 175, 180, 180, 240, 240, 330, 330, 345, 345, 357, 357, 444, 444, 474, 474, 486, 486, 548, 548, 606, 606, 688, 688, 925, 925, 950, 950, 1097, 1097, 1170, 1170, 1251, 1251, 1269, 1269, 1314, 1314, 1384, 1384, 1395, 1395, 1443, 1443, 1519, 1519, 1533, 1533, 1716, 1716, 1782, 1782, 3245, 3245, 3284, 3284, 3292, 3292, 3322, 3322], "q = (1/2, 0, 1/2)": [-723, -701, -141, 54, 61, 86, 90, 97, 121, 135, 154, 164, 166, 176, 197, 202, 213, 313, 322, 337, 341, 351, 354, 365, 379, 445, 470, 482, 484, 494, 500, 562, 590, 637, 690, 691, 772, 911, 962, 1013, 1086, 1114, 1170, 1185, 1201, 1214, 1279, 1280, 1304, 1305, 1378, 1386, 1387, 1392, 1432, 1496, 1503, 1523, 1525, 1536, 1705, 1715, 1774, 1788, 3244, 3248, 3285, 3287, 3293, 3293, 3301, 3328], "q = (0, 0, 1)": [-718, -718, 62, 62, 89, 89, 96, 96, 120, 120, 174, 174, 197, 197, 198, 198, 295, 295, 344, 344, 344, 344, 358, 358, 384, 384, 477, 477, 494, 494, 564, 564, 591, 591, 687, 687, 854, 854, 941, 941, 1118, 1118, 1157, 1157, 1219, 1219, 1276, 1276, 1286, 1286, 1384, 1384, 1389, 1389, 1502, 1502, 1502, 1502, 1534, 1534, 1717, 1717, 1781, 1781, 3245, 3245, 3291, 3291, 3295, 3295, 3309, 3309]}, "dispersion_cm-1": {"(ζ, 0, 0)": {"ζ = 0": [-740, -708, -138, 0, 0, 0, 68, 71, 114, 147, 147, 179, 184, 188, 204, 206, 214, 314, 330, 343, 347, 352, 363, 379, 398, 415, 477, 486, 488, 505, 548, 551, 564, 688, 692, 696, 831, 883, 985, 1070, 1101, 1118, 1180, 1184, 1187, 1277, 1281, 1282, 1287, 1367, 1376, 1377, 1392, 1393, 1417, 1456, 1499, 1533, 1535, 1545, 1694, 1750, 1767, 1796, 3248, 3250, 3281, 3286, 3290, 3291, 3295, 3343], "ζ = 1/4*": [-744, -701, -118, 26, 28, 72, 78, 87, 114, 138, 147, 176, 177, 185, 189, 206, 220, 315, 331, 334, 347, 352, 358, 370, 376, 448, 478, 486, 487, 497, 543, 555, 566, 682, 687, 692, 834, 890, 979, 1072, 1074, 1120, 1172, 1180, 1196, 1266, 1280, 1280, 1306, 1340, 1376, 1388, 1393, 1394, 1424, 1461, 1500, 1532, 1534, 1543, 1696, 1744, 1769, 1794, 3246, 3249, 3282, 3286, 3292, 3292, 3297, 3340], "ζ = 1/2*": [-733, -697, -41, 47, 59, 80, 104, 105, 119, 127, 148, 168, 173, 180, 186, 202, 220, 317, 322, 334, 340, 350, 352, 366, 372, 456, 466, 481, 492, 495, 539, 566, 567, 650, 686, 690, 844, 906, 963, 996, 1088, 1123, 1164, 1169, 1208, 1262, 1278, 1285, 1296, 1310, 1377, 1391, 1392, 1393, 1447, 1474, 1501, 1524, 1535, 1540, 1702, 1732, 1774, 1788, 3245, 3247, 3285, 3288, 3293, 3293, 3303, 3331], "ζ = 1": [-718, -718, 62, 62, 89, 89, 96, 96, 120, 120, 174, 174, 197, 197, 198, 198, 295, 295, 344, 344, 344, 344, 358, 358, 384, 384, 477, 477, 494, 494, 564, 564, 591, 591, 687, 687, 854, 854, 941, 941, 1118, 1118, 1157, 1157, 1219, 1219, 1276, 1276, 1286, 1286, 1384, 1384, 1389, 1389, 1502, 1502, 1502, 1502, 1534, 1534, 1717, 1717, 1781, 1781, 3245, 3245, 3291, 3291, 3295, 3295, 3309, 3309]}, "(ζ, ζ, 0)": {"ζ = 0": [-740, -708, -138, 0, 0, 0, 68, 71, 114, 147, 147, 179, 184, 188, 204, 206, 214, 314, 330, 343, 347, 352, 363, 379, 398, 415, 477, 486, 488, 505, 548, 551, 564, 688, 692, 696, 831, 883, 985, 1070, 1101, 1118, 1180, 1184, 1187, 1277, 1281, 1282, 1287, 1367, 1376, 1377, 1392, 1393, 1417, 1456, 1499, 1533, 1535, 1545, 1694, 1750, 1767, 1796, 3248, 3250, 3281, 3286, 3290, 3291, 3295, 3343], "ζ = 1/4*": [-736, -714, -122, 42, 68, 75, 95, 96, 105, 133, 146, 167, 172, 186, 195, 196, 217, 296, 319, 334, 350, 351, 359, 361, 408, 446, 479, 483, 489, 490, 543, 561, 561, 667, 686, 690, 855, 898, 972, 1049, 1077, 1114, 1173, 1177, 1210, 1264, 1267, 1291, 1312, 1328, 1377, 1389, 1392, 1395, 1431, 1452, 1506, 1530, 1534, 1540, 1699, 1739, 1771, 1792, 3245, 3248, 3282, 3286, 3291, 3292, 3303, 3337], "ζ = 1/2": [-723, -723, -28, -28, 74, 74, 95, 95, 128, 128, 160, 160, 175, 175, 180, 180, 240, 240, 330, 330, 345, 345, 357, 357, 444, 444, 474, 474, 486, 486, 548, 548, 606, 606, 688, 688, 925, 925, 950, 950, 1097, 1097, 1170, 1170, 1251, 1251, 1269, 1269, 1314, 1314, 1384, 1384, 1395, 1395, 1443, 1443, 1519, 1519, 1533, 1533, 1716, 1716, 1782, 1782, 3245, 3245, 3284, 3284, 3292, 3292, 3322, 3322]}, "(0, 0, ζ)": {"ζ = 0": [-708, -708, -496, 0, 0, 0, 68, 68, 114, 147, 147, 179, 184, 184, 206, 206, 214, 309, 314, 343, 347, 347, 363, 363, 398, 398, 420, 477, 486, 488, 548, 563, 564, 564, 688, 696, 696, 883, 985, 1070, 1101, 1101, 1180, 1184, 1184, 1187, 1282, 1282, 1287, 1301, 1376, 1377, 1392, 1392, 1428, 1456, 1499, 1499, 1535, 1535, 1694, 1750, 1767, 1796, 3248, 3250, 3281, 3290, 3290, 3295, 3295, 3316], "ζ = 1/2*": [-716, -716, -290, 48, 48, 77, 77, 79, 100, 133, 133, 179, 192, 192, 203, 203, 241, 304, 334, 339, 352, 352, 361, 361, 386, 386, 386, 479, 483, 497, 512, 575, 575, 653, 657, 690, 690, 902, 973, 1016, 1107, 1107, 1173, 1173, 1197, 1203, 1277, 1283, 1283, 1292, 1385, 1385, 1387, 1387, 1436, 1501, 1501, 1520, 1535, 1535, 1703, 1722, 1771, 1791, 3244, 3250, 3290, 3291, 3291, 3296, 3296, 3315], "ζ = 1": [-718, -718, 62, 62, 89, 89, 96, 96, 120, 120, 174, 174, 197, 197, 198, 198, 295, 295, 344, 344, 344, 344, 358, 358, 384, 384, 477, 477, 494, 494, 564, 564, 591, 591, 687, 687, 854, 854, 941, 941, 1118, 1118, 1157, 1157, 1219, 1219, 1276, 1276, 1286, 1286, 1384, 1384, 1389, 1389, 1502, 1502, 1502, 1502, 1534, 1534, 1717, 1717, 1781, 1781, 3245, 3245, 3291, 3291, 3295, 3295, 3309, 3309]}}, "density_of_states": {"bin_width_cm-1": 200, "percent_of_modes": [18, 13, 12, 5, 4, 6, 14, 8, 6, 0, 0, 0, 0, 0, 0, 0, 11], "percent_imaginary": 4.0}, "mean_frequency_cm-1": null, "zero_point_energy_meV_per_atom": null, "vibrational_entropy_J_per_K_mol_atoms": null, "isochoric_heat_capacity_J_per_K_mol_atoms": null}, "ground_state": {"method": "r²SCAN", "program": "our DFT code", "energy_above_hull_meV_per_atom": 6, "magnetic_order": "none"}, "notes_on_the_results": {"notes": ["For the interpolation, each force constant, apart from the dipoles' part, which is summed by Ewald's method, is shared among its pair's periodic images, with weights that fall as the seventh power of their distance, and the shares are then adjusted to meet Born and Huang's conditions of rotational invariance and zero stress. That leaves the modes at the superlattice's own wavevectors as they were calculated.", "There are imaginary modes at 4 of the 4 wavevectors that were calculated. The lowest calculated mode is 740i cm⁻¹ at Γ. It has 71% of its kinetic energy on H and 20% on P. H moves furthest. So the crystal would distort at 0 K, unless zero-point motion prevents it. Heat can make such a structure stable, which harmonic phonons can't show.", "The sums over the modes don't count as values, since they need every mode to be real. With every imaginary mode, which is 4.0% of all, taken as a real one of the same size, the sums over the zone give a mean frequency of 1055 cm⁻¹, a zero-point energy of 196.2 meV per atom, and at 298 K an entropy of 11.1 and a heat capacity of 10.5 J/(K·mol of atoms). The lowest gap in the spectrum runs from 926 to 935 cm⁻¹.", "The dispersion's lines are in the reciprocal axes of the conventional cell, and run from Γ up to the wave that doubles the primitive cell. A point with * is interpolated, which is least sure for the lowest branches, and can make a real mode imaginary, or an imaginary one real. At ζ = 0 the longitudinal modes have their shift for that direction. A mode with * that lies below the lowest calculated one may be the interpolation's own error.", "The remaining notes are on the crystal's structure and ground state.", "The crystal lies 6 meV per atom above another structure of this formula, one from the Materials Project in space group Fdd2, made of separate H₂PO₄ and NH₄ groups."]}, "run_times": {"this_property": ["Our DFT code, r²SCAN single point (24 atoms, 4×4×4 k-mesh): 11 s on 4 vCPUs (AMD EPYC).", "Our DFT code, r²SCAN single point, 84 runs: from 4 s (24 atoms, 4×4×4 k-mesh) to 16 s (48 atoms, 32 k-points) on 16 vCPUs, summing to 13 min.", "Our DFT code, r²SCAN DFPT permittivity and Born charges with their ground state (24 atoms, 45 k-points, further k-points of its own for the field's response): 7 s on 16 vCPUs (AMD EPYC).", "phonopy, phonon spectrum and thermal properties from given force constants (24 atoms): 5 s on 4 vCPUs (AMD EPYC).", "phonopy, phonon spectrum and thermal properties from given force constants (24 atoms): 49 s on 1 vCPU (Intel Xeon).", "phonopy, phonon density of states from given force constants (24 atoms): 12 s on 1 vCPU (Intel Xeon).", "phonopy, phonon dispersion from given force constants (24 atoms): 1 s on 1 vCPU (Intel Xeon).", "Together these used 3.5 vCPU-hours."]}}